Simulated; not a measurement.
{"formula": "C4H6CdClN2O4P", "space_group": "P-1", "property": "orbital make-up of the electronic states", "method": {"name": "r²SCAN+rVV10, with Löwdin's projections of the states", "program": "our DFT code", "known_error": "In our tests on 61 crystals, our DFT code and VASP agreed within 0.05 eV on a centre and 1 point on a share nine times in ten, but another choice of orbitals often changes a share by 10 to 60% of itself, and typically moves a centre by 0.1 eV, or by 0.3 for an early metal's d and 0.7 for a metal's p."}, "notes": ["Our DFT code projects the states on free atoms' orbitals, made orthogonal by Löwdin's method, and our own script averages over energy, so counts and shares are approximate.", "A shell's centre is the mean energy of the middle 80% of its filled states, over all its element's atoms, and its marks are the means around their 10% and 90% points. Its count includes its share of the bonds, so a formally empty shell has one too.", "In our tests against measurement (in arXiv:1505.05245 and arXiv:2007.11150), r²SCAN put the d states of Zn and Cd 1.6 to 3.2 eV too high.", "Energies are from the valence-band top, and states are counted down to −12 eV, or −17 for Cd 4d. A shell may have gaps between its marks, so its centre is a mean and needn't be a level. Weight in a distant band can pull a mark far out, and the centre too.", "The shares of the highest filled and the lowest empty state are means over any states that are degenerate with them. Those within 0.3 eV can differ, since a flatter band nearby can outweigh that state.", "The rest of the states lies in shells that aren't named, such as most elements' outer s, or in no orbital, as between the atoms. Most metals' empty p shells aren't projected on, so their neighbours' counts and shares take in part of that weight.", "The remaining notes are on the crystal's structure and ground state.", "The gap in r²SCAN+rVV10 is typically 20 to 30% too narrow, by our tests."], "caution": "Some of these results are doubtful; see the notes after them.", "structure": {"cell": {"a": 5.633, "b": 6.894, "c": 11.432, "alpha": 78.14, "beta": 76.51, "gamma": 72.62}, "sites": [["Cd", "2i", 0.0014, 0.4657, 0.1793], ["C", "2i", 0.3172, 0.0641, 0.74], ["C", "2i", 0.3094, 0.9882, 0.1395], ["C", "2i", 0.4823, 0.1131, 0.2611], ["C", "2i", 0.4923, 0.1885, 0.8599], ["P", "2i", 0.4611, 0.3178, 0.3444], ["O", "2i", 0.0825, 0.7863, 0.4516], ["O", "2i", 0.2759, 0.6617, 0.6649], ["O", "2i", 0.2666, 0.5023, 0.2945], ["O", "2i", 0.3668, 0.2422, 0.4807], ["N", "2i", 0.3049, 0.2139, 0.8004], ["N", "2i", 0.2977, 0.1383, 0.1993], ["H", "2i", 0.1675, 0.7499, 0.5218], ["H", "2i", 0.1675, 0.6799, 0.3992], ["H", "2i", 0.1606, 0.0109, 0.0888], ["H", "2i", 0.164, 0.0817, 0.6932], ["H", "2i", 0.1815, 0.2329, 0.5036], ["H", "2i", 0.483, 0.3096, 0.9093], ["Cl", "2i", 0.1919, 0.6619, 0.9723]], "relaxed_in": "r²SCAN+rVV10", "starting_structure": "a measured one from the Crystallography Open Database"}, "values": {"filled_shells": {"Cd 4d": {"electrons_per_atom": 10.0, "centre_eV": -6.15, "lower_mark_eV": -6.6, "upper_mark_eV": -4.7}, "C 2p": {"electrons_per_atom": 2.8, "centre_eV": -5.19, "lower_mark_eV": -10.3, "upper_mark_eV": -0.8}, "P 3p": {"electrons_per_atom": 1.3, "centre_eV": -5.46, "lower_mark_eV": -9.0, "upper_mark_eV": -2.7}, "O 2p": {"electrons_per_atom": 5.0, "centre_eV": -3.0, "lower_mark_eV": -7.2, "upper_mark_eV": -0.8}, "N 2p": {"electrons_per_atom": 3.6, "centre_eV": -4.39, "lower_mark_eV": -9.9, "upper_mark_eV": -0.9}, "H 1s": {"electrons_per_atom": 0.5, "centre_eV": -6.2, "lower_mark_eV": -9.6, "upper_mark_eV": -3.3}, "Cl 3p": {"electrons_per_atom": 5.7, "centre_eV": -1.06, "lower_mark_eV": -2.9, "upper_mark_eV": -0.2}}, "shares_within_0.3_eV_of_the_valence_band_top_percent": {"Cl 3p": 38, "N 2p": 19, "C 2p": 17, "O 2p": 13, "Cd 4d": 4, "H 1s": 2, "the rest": 7}, "shares_within_0.3_eV_of_the_conduction_band_bottom_percent": {"N 2p": 52, "C 2p": 40, "O 2p": 2, "P 3p": 1, "Cl 3p": 1, "the rest": 4}, "shares_of_the_highest_filled_state_percent": {"Cl 3p": 31, "N 2p": 22, "C 2p": 22, "O 2p": 10, "Cd 4d": 5, "H 1s": 3, "P 3p": 1, "the rest": 8}, "shares_of_the_lowest_empty_state_percent": {"N 2p": 55, "C 2p": 39, "O 2p": 1, "the rest": 4}}, "ground_state": {"method": "r²SCAN+rVV10", "program": "our DFT code", "energy_above_hull_meV_per_atom": 207, "magnetic_order": "none"}, "notes_on_the_results": {"notes": ["What a shell has below the lowest energy that is counted, as in the 2s bands of N, O and F, is left out, so its count can be short. That limit may run through a band here, so the marks and centres of C 2p may depend on it."]}, "run_times": {"this_property": ["Our DFT code, r²SCAN+rVV10 single point with density of states (38 atoms, 60 k-points, 495-point k-mesh for the density of states): 90 s on 16 vCPUs (AMD EPYC)."]}}